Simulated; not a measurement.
{"formula": "La2CoGaC", "space_group": "P4/mmm", "property": "magnetic ground state among collinear orders", "method": {"name": "r²SCAN", "program": "dft", "known_error": "On metals of V to Ni other than oxides and halides in our tests, it told rightly whether a magnet has a net moment or is an antiferromagnet in 82 of 96, made strong magnets' net moments 14% too large on average, and gave moments to 13 of 22 that have no magnetic order. Its competing phases and elements may have used any of our builds. Put on one zero, their energies agreed within 0.13 meV per atom in nine of ten, but about one magnetic run in fifty ended in another state."}, "notes": ["The moments are spins alone, and a site's is that within a sphere whose radius is about 0.4 of its atom's shortest bond.", "r²SCAN puts the magnetic metals Cr, Fe and Co too low in energy beside many of their compounds, so one that has been made can seem unstable, most of all where that element is among its competing phases.", "Plain r²SCAN's moments in the antiferromagnetic metals that we tested were about right where the measured ones are large, but 1 to 2 μB too high where those are about 2 μB or less. Plain r²SCAN also gives moments, small or large, to many metals that have no magnetic order."], "caution": "Some of these results are doubtful; see the notes after them.", "structure": {"cell": {"a": 5.416, "c": 3.653}, "sites": [["La", "2e", 0, 0.5, 0.5], ["Co", "1a", 0, 0, 0], ["Ga", "1c", 0.5, 0.5, 0], ["C", "1b", 0, 0, 0.5]], "relaxed_in": "r²SCAN", "starting_structure": "a calculated one from the Alexandria database"}, "values": {"magnetic_order": "antiferromagnetic", "kind_of_order_is_decided_in_this_method": true, "net_moment_μB_per_formula_unit": 0.0, "site_moments_μB": {"Co": [1.38, -1.38]}, "list_of_orders": [{"order": "the ground state's order (spins opposed in all of the Co–Co pairs at 3.64 Å and all at 5.41 Å)", "energy_meV_per_magnetic_atom": -122}, {"order": "spins opposed in all of the Co–Co pairs at 3.64 Å and none at 5.41 Å", "energy_meV_per_magnetic_atom": -116}, {"order": "spins opposed in all of the Co–Co pairs at 3.64 Å and 3/4 at 5.41 Å", "energy_meV_per_magnetic_atom": -109}, {"order": "spins opposed in all of the Co–Co pairs at 3.64 Å and 1/4 at 5.41 Å", "energy_meV_per_magnetic_atom": -101}, {"order": "parallel spins (1.0 μB on Co)", "energy_meV_per_magnetic_atom": 0}]}, "ground_state": {"method": "r²SCAN", "program": "dft", "energy_above_hull_meV_per_atom": 66}, "notes_on_the_results": {"notes": ["By their coarse meshes of k-points, the list's energies can be several meV off.", "Spins are opposed in all of the Co–Co pairs at 3.65 Å. The spins form alternating (111) layers, 2.6 Å apart.", "This is the lowest state found from 11 collinear starts. The list's distances and energies, per Co, are from rougher runs with fewer k-points, on the structure relaxed from parallel spins. With the two compared states relaxed and with the full k-points, this state lies 123 meV per Co below parallel spins. The list leaves out further states, from −100 up."]}}